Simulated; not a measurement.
{"material": "amorphous Ti₀.₉B₀.₁O₁.₁₉N₀.₅₁ on 4H-SiC", "family": "amorphous insulators on GaN and silicon carbide", "design": {"channel": "4H-SiC", "host": "Ti", "guest": "B", "share": 0.1, "nitrogen": 0.3}, "what": "band alignment of amorphous Ti₀.₉B₀.₁O₁.₁₉N₀.₅₁ on 4H-SiC(0001)", "method": "The line-up is the mean of 10 stacks in r²SCAN, and the insulator's edges are the median of 6 vibrating cells in dielectric-dependent PBE0. All were quenched with the learned potential PET-MAD. The channel's edges are HSE06's, with spin–orbit coupling. The code is our DFT code, but for the channel's lattice and spin–orbit shift and the permittivity, which are VASP's. The interfaces are abrupt, with no interlayer. A stack has a gap if r²SCAN gives it over 0.3 eV at its one k-point. The others are averaged in, and the barriers are unsound if they are the majority. VASP is version 6.6.1, in our patched build r9 for the channel, and our patched build r10 for the permittivity. Stacks and cells of the glass are tested by their structures, with limits of our own, and those that fail are left out of the means. A stack fails if no chain of bonds leads through its insulator, if it holds a molecule of N₂, or if it partly crystallised. A cell of the glass fails for either of the last two reasons, and also counts as partly crystallised if neighbouring cations' bond-order vectors q₆ overlap by over 0.5 on average. One with a bond between two anions is also run in r²SCAN on 2×2×2 k-points, and fails unless it has a gap of at least 0.5 eV there. Any that fail several tests are counted under only one. The method's own check against measurements was made without these tests. In 3 of the 6 cells of the glass that count, the conduction edge passes over a different number of empty levels in the snapshot than at rest, so its shift with the vibrations is partly a change of level. PET-MAD gives forces in two ways, as the gradient of its energy and by a quicker direct prediction, which needn't agree with it. The glass alone was quenched with the gradient. The stacks, and the glasses in the method's own check against measurements, were quenched with the direct forces. On average, the middles of the stacks' films are 89% as dense as the glass. The optical permittivity is from r²SCAN in VASP.", "check_against_measurements": {"summary": "Barriers for holes were compared with 18 photoemission values from three groups, mostly of simple oxides on GaN. A change of insulator within one group's values was 0.63 eV off, against 1.03 eV for predicting no change, but among the metal oxides alone it was hardly better than predicting no change. Barriers for electrons failed the same check (1.6 eV off, no better than no change), and oxynitrides, the interface's own dipole and the other properties are unchecked.", "properties": {"barrier for holes": {"bar": "missed, with an error in a change of 0.63 eV, where 0.5 was allowed and predicting no change gives 1.03", "least_change_taken_as_resolved": "0.65 eV"}}, "failed": {"barrier for electrons": "an error in a change of 1.63 eV, against a bar of 0.50 and 1.60 for predicting no change"}}, "known_limit": "Against 12 measured cases on GaN and SiC, ten of this method's conduction edges were within about 0.8 eV, as often high as low. MgO's was about 3 eV too low, and that of an oxide of Al and Ti 1.5 eV too high. So a change in the barrier for electrons between insulators was no better than predicting none.", "caveats": ["By our own rule, a cell is partly crystallised if its cations' strongest Bragg peak is over half a perfect crystal's. Glassy ones have 0.15 to 0.4 of it, and some lie between.", "The hybrid's gaps of these glasses can miss those of real films by about 2 eV either way. Silica's is 9.9 eV against a measured 8.9 (Afanas'ev and Stesmans, 2000), and MgO's barriers on GaN are 2.3 eV for holes and 0.1 for electrons, against a measured 1.2 and 2.8 (Supardan and colleagues, 2019)."], "percent_of_stacks_with_a_gap": 100.0, "channel_gap_ev": 3.137, "values": {"electron_barrier_ev": -0.696, "hole_barrier_ev": 0.914, "insulator_gap_ev": 3.356, "density_g_cm3": 3.442, "optical_permittivity": 5.868}, "standard_errors_of_sampling": {"electron_barrier_ev": 0.078, "hole_barrier_ev": 0.079, "insulator_gap_ev": 0.095, "density_g_cm3": 0.028, "optical_permittivity": 0.107}, "tests_of_the_structures": {"stacks": {"calculated": 10, "passed": 10}, "cells_of_the_glass": {"calculated": 6, "passed": 6}}, "definitions": "The barrier for holes is the channel's valence edge less the insulator's, and that for electrons is the insulator's conduction edge less the channel's. By our own rule, the glass's valence edge passes over one filled level for every 20 anions, which in oxides usually puts it 0.2 to 0.7 eV under the highest, and with nitrogen can put it further. Its conduction edge passes over up to as many empty levels that are spread over fewer than ten atoms.", "run_times": ["r²SCAN and HSE06 on the channel's crystal in our DFT code (8 atoms): 8 s on 16 vCPUs (Intel Xeon).", "melt and quench of the insulator on the channel with PET-MAD, 10 runs (286 atoms): 912 to 1,858 s each on 16 vCPUs (AMD EPYC, Intel Xeon).", "r²SCAN relaxation of the stack in our DFT code, 10 runs (382 atoms): 251 to 550 s each on 16 vCPUs (AMD EPYC, Intel Xeon).", "melt, quench and vibrations of the glass with PET-MAD, on its energy's gradient, 6 runs (108 atoms): 3,358 to 4,838 s each on 4 vCPUs (AMD EPYC).", "r²SCAN relaxation of the glass in our DFT code, 6 runs (108 atoms): 186 to 357 s each on 16 vCPUs (AMD EPYC, Intel Xeon).", "levels of the glass in our DFT code, once with HSE06 and twice with dielectric-dependent PBE0, 6 runs (108 atoms): 272 to 725 s each on 16 vCPUs (AMD EPYC, Intel Xeon)."]}